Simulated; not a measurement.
{"material": "W(110) on Mo₂C(111) (ζ-Fe₂N structure)", "family": "metal films on conducting carbides and nitrides", "design": {"metal": "W(110)", "substrate": "Mo2C(111)"}, "interface": "W(110) on Mo₂C(111) (ζ-Fe₂N structure)", "metal_structure": "bcc", "model": "A clean film on a clean face, at 0 K. It is strained to a common cell with at least six of its atoms to a layer, and never to a smaller one or a multiple of that, even where the two lattices match, so it usually meets the face at many different sites. The work of adhesion is the work to part them, or twice the metal's surface energy if that is less. The contact angle follows from it by the Young–Dupré equation.", "method": "r²SCAN+rVV10 with PAW at 450 eV, in the DFT code. The learned potential PET-MAD searched for the face's reconstruction and the film's placing, and DFT relaxed the lowest that it found, with the ceramic's lower half held and the film's outer layers rigid. There is no dipole correction. Each material's crystal and surface energy, and an insulator's band edges, were calculated once beforehand, and aren't among this design's timed runs.", "check_against_measurements": {"summary": "The work of adhesion was compared with published wetting, mostly read at second hand (Samsonov 1980, Xiao 1996, Nicholas 1998, Frage 2002, and others). Nearly all is of liquid drops, whose works were divided by 0.78, the median ratio of the liquids' measured tensions to the calculated surface energies. Only six pairs on these crystals were scored, too few for a verdict. Changes between Ag, Cu, Co and Ni on TiN were 0.89 J/m² off, against 1.68 for predicting none. The one change of substrate was 2.7 J/m² off, against a single doubtful angle for Co on ZrN, so the least change is supported only for a change of metal. On TiN and TiC, Ag, Cu, Co and Sn came out 0.5 to 1.2 J/m² too high. Pairs that reacted in the laboratory or were disputed were left out, though some are allowed here, such as Co on TiC. The angle was not scored, and the height is unchecked. Those six are all on the rock salt structure. Two that were found later, Cu on Mo₂C and Ag on Ti₂SnC, were missed by 0.1 and 0.2 J/m². The second was calculated to wet fully, so its value is just twice silver's surface energy. The other structures are unchecked, as are films of Sb, Bi and compounds.", "properties": {"work of adhesion": {"bar": "missed, with an error in a change of 1.30 J/m² where at most 0.45 was allowed, on 4 independent changes where 8 were needed", "least_change_taken_as_resolved": "1.5 J/m²"}}}, "work_of_adhesion_J_per_m2": 4.54, "work_to_part_J_per_m2": 4.54, "work_to_part_before_sides_relax_J_per_m2": 5.61, "work_to_part_by_PET_MAD_J_per_m2": 3.9, "given_back_as_sides_relax_J_per_m2": {"film": 0.65, "ceramic": 0.43}, "contact_angle_degrees": 81, "metal_surface_energy_J_per_m2": 3.91, "ceramic_surface_energy_mean_of_both_faces_J_per_m2": 3.09, "first_layer_above_highest_ceramic_atom_angstrom": 1.76, "first_layer_to_nearest_ceramic_atom": {"W–Mo": {"least_angstrom": 2.46, "mean_angstrom": 2.73, "film_atoms": 7, "film_atoms_near_the_least": 5, "near_means_within_angstrom": 0.35}, "W–C": {"least_angstrom": 2.18, "mean_angstrom": 3.09, "film_atoms": 7, "film_atoms_near_the_least": 2, "near_means_within_angstrom": 0.35}}, "in_the_top_angstrom_of_a_cell_of_the_bare_face": "3 Mo and 2 C", "area_angstrom2": 49.0, "film_principal_strains": [0.0234, -0.0324], "angle_as_laid_between_film_shortest_in_plane_bond_and_face_shortest_repeat_degrees": 21.3, "k_mesh": [4, 4, 1], "crystals": ["Mo₂C is indexed in Pbcn, with a = 4.718 Å, b = 6.040 Å, c = 5.197 Å, as DFT relaxed it. It started from the Materials Project's entry mp-1552, which PET-MAD relaxed first."], "structure_relaxed_by_PET_MAD": {"cell_angstrom": [[7.02, 0.0, 0.0], [-3.171, 6.978, 0.0], [0.0, 0.0, 27.882]], "elements": ["Mo", "Mo", "Mo", "C", "C", "Mo", "Mo", "C", "C", "Mo", "Mo", "Mo", "Mo", "Mo", "Mo", "C", "C", "Mo", "Mo", "C", "C", "Mo", "Mo", "Mo", "Mo", "Mo", "Mo", "C", "C", "Mo", "Mo", "C", "C", "Mo", "Mo", "Mo", "W", "W", "W", "W", "W", "W", "W", "W", "W", "W", "W", "W", "W", "W", "W", "W", "W", "W", "W", "W", "W", "W", "W", "W", "W", "W", "W", "W"], "positions_angstrom": [[2.748, 0.836, 5.5], [5.554, 0.463, 6.064], [-2.413, 5.487, 6.278], [4.188, 2.102, 6.064], [2.575, 5.328, 6.086], [0.549, 5.262, 6.608], [2.688, 3.382, 6.91], [0.608, 3.217, 6.891], [-0.928, 6.743, 7.039], [5.583, 3.144, 7.264], [0.728, 1.204, 7.472], [3.727, 0.91, 8.03], [2.688, 6.031, 8.271], [-1.433, 5.739, 8.809], [0.778, 3.809, 9.06], [0.285, 0.193, 9.286], [-1.3, 3.682, 9.286], [3.641, 3.549, 9.51], [5.874, 1.654, 9.878], [3.794, 1.515, 10.072], [2.23, 4.991, 10.058], [1.718, 1.383, 10.302], [0.779, 6.434, 10.489], [3.65, 6.173, 11.083], [-1.193, 4.262, 11.316], [1.771, 3.934, 11.808], [3.91, 1.977, 12.128], [0.262, 5.491, 12.204], [1.879, 1.888, 12.377], [-0.154, 1.768, 12.634], [-1.203, 6.858, 13.055], [3.752, 6.726, 13.21], [5.341, 3.122, 13.163], [1.692, 6.652, 13.206], [3.982, 4.633, 13.454], [-0.031, 4.298, 13.824], [3.696, 7.086, 15.332], [6.326, 8.076, 15.52], [4.341, 9.926, 15.844], [2.35, 12.128, 15.792], [1.797, 9.205, 15.156], [6.801, 11.043, 15.726], [8.099, 6.089, 15.69], [3.352, 5.594, 17.888], [5.927, 6.597, 17.906], [4.008, 8.528, 17.92], [2.089, 10.534, 17.898], [8.502, 7.591, 17.851], [6.592, 9.544, 17.899], [4.64, 11.56, 17.95], [3.69, 7.067, 20.147], [6.246, 8.064, 20.147], [4.337, 10.058, 20.147], [2.428, 12.051, 20.147], [1.782, 9.061, 20.147], [6.892, 11.054, 20.147], [8.155, 6.071, 20.147], [3.367, 5.572, 22.382], [5.923, 6.569, 22.382], [4.014, 8.562, 22.382], [2.105, 10.556, 22.382], [8.478, 7.566, 22.382], [6.569, 9.559, 22.382], [4.66, 11.553, 22.382]]}, "structure_relaxed_by_DFT": {"cell_angstrom": [[7.02, 0.0, 0.0], [-3.171, 6.978, 0.0], [0.0, 0.0, 27.882]], "elements": ["Mo", "Mo", "Mo", "C", "C", "Mo", "Mo", "C", "C", "Mo", "Mo", "Mo", "Mo", "Mo", "Mo", "C", "C", "Mo", "Mo", "C", "C", "Mo", "Mo", "Mo", "Mo", "Mo", "Mo", "C", "C", "Mo", "Mo", "C", "C", "Mo", "Mo", "Mo", "W", "W", "W", "W", "W", "W", "W", "W", "W", "W", "W", "W", "W", "W", "W", "W", "W", "W", "W", "W", "W", "W", "W", "W", "W", "W", "W", "W"], "positions_angstrom": [[2.748, 0.836, 5.5], [5.554, 0.463, 6.064], [-2.413, 5.487, 6.278], [4.188, 2.102, 6.064], [2.575, 5.328, 6.086], [0.549, 5.262, 6.608], [2.688, 3.382, 6.91], [0.608, 3.217, 6.891], [-0.928, 6.743, 7.039], [5.583, 3.144, 7.264], [0.728, 1.204, 7.472], [3.727, 0.91, 8.03], [2.688, 6.031, 8.271], [-1.433, 5.739, 8.809], [0.778, 3.809, 9.06], [0.285, 0.193, 9.286], [-1.3, 3.682, 9.286], [3.641, 3.549, 9.51], [5.884, 1.657, 9.87], [3.803, 1.529, 10.083], [2.234, 4.985, 10.071], [1.709, 1.404, 10.318], [0.764, 6.434, 10.46], [3.665, 6.172, 11.083], [-1.157, 4.282, 11.28], [1.79, 3.96, 11.822], [3.915, 2.002, 12.142], [0.261, 5.513, 12.172], [1.88, 1.904, 12.389], [-0.161, 1.774, 12.609], [-1.197, 6.887, 13.062], [3.752, 6.736, 13.207], [5.37, 3.131, 13.165], [1.674, 6.682, 13.205], [3.997, 4.618, 13.432], [0.002, 4.314, 13.809], [3.668, 7.071, 15.358], [6.275, 8.075, 15.499], [4.287, 9.927, 15.81], [2.325, 12.114, 15.76], [1.752, 9.171, 15.209], [6.736, 11.03, 15.667], [8.064, 6.073, 15.666], [3.295, 5.581, 17.827], [5.87, 6.587, 17.853], [3.958, 8.519, 17.87], [2.034, 10.528, 17.842], [8.454, 7.584, 17.793], [6.542, 9.541, 17.85], [4.59, 11.556, 17.902], [3.643, 7.064, 20.093], [6.199, 8.061, 20.093], [4.29, 10.054, 20.093], [2.381, 12.048, 20.093], [1.734, 9.058, 20.093], [6.845, 11.051, 20.093], [8.108, 6.067, 20.093], [3.32, 5.569, 22.328], [5.876, 6.566, 22.328], [3.966, 8.559, 22.328], [2.058, 10.553, 22.328], [8.431, 7.562, 22.328], [6.522, 9.556, 22.328], [4.613, 11.549, 22.328]]}, "run_times": ["search of a film's placings with PET-MAD (64 atoms): 60 s on 16 vCPUs (AMD EPYC).", "r²SCAN+rVV10 relaxation of a slab, 5 runs (28 to 64 atoms): 37 to 160 s each on 16 vCPUs (AMD EPYC)."]}